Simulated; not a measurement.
{"formula": "C6H4BrNO3", "space_group": "P2_1/c", "property": "effective masses", "method": {"name": "r²SCAN+rVV10 without spin–orbit coupling or phonons, as the bare bands' conductivity masses, averaged over each edge's carriers at 300 K", "program": "The DFT code and BoltzTraP2 26.3.1", "known_error": "We have no test on crystals of molecules or on bands as narrow as its electrons', whose masses depend strongly on the functional, and whose real carriers often hop as small polarons."}, "notes": ["A carrier's mass is the harmonic mean over directions.", "The distance to the next band is the least at one k-point, among the states within 0.1 eV of the edge.", "Coordinates of k are in the reciprocal axes of the conventional cell."], "caution": "The crystal's structure or ground state is in some doubt; see the notes after the results.", "values": {"electron_mass_mₑ": 3.1, "electron_masses_by_direction_mₑ": {"at 22° from the normal to the bc plane": 1.3, "along b": 6.3, "at 8° from [10−1]": 22}, "electron_density_of_states_mass_mₑ": 4.7, "effective_density_of_conduction_states_at_300_K_per_cm3": 2.6e+20, "conduction_bottom_at": "zone-boundary point k = (0.5, 0, 0)", "distance_to_the_next_conduction_band_eV": 0.0, "hole_mass_mₑ": 1.5, "hole_masses_by_direction_mₑ": {"at 17° from [101]": 0.58, "along b": 4.6, "at 2° from [10−1]": 9.8}, "hole_density_of_states_mass_mₑ": 2.8, "effective_density_of_valence_states_at_300_K_per_cm3": 1.2e+20, "valence_top_at": "zone-boundary point k = (0.5, 0, 0)", "distance_to_the_next_valence_band_eV": 0.0}, "structure": {"cell": {"a": 7.003, "b": 10.728, "c": 9.633, "beta": 106.72}, "sites": [["C", "4e", 0.0532, 0.103, 0.2247], ["C", "4e", 0.0631, 0.512, 0.7883], ["C", "4e", 0.1967, 0.0019, 0.4279], ["C", "4e", 0.2597, 0.1243, 0.4413], ["C", "4e", 0.3849, 0.1887, 0.5593], ["C", "4e", 0.4257, 0.188, 0.063], ["H", "4e", 0.018, 0.094, 0.7597], ["H", "4e", 0.2425, 0.5676, 1.0122], ["H", "4e", 0.3742, 0.1214, 0.9763], ["H", "4e", 0.4473, 0.1329, 0.6556], ["O", "4e", 0.1698, 0.1872, 0.3137], ["O", "4e", 0.3712, 0.7007, 0.2021], ["O", "4e", 0.435, 0.5192, 0.3059], ["N", "4e", 0.4539, 0.6345, 0.3079], ["Br", "4e", 0.0926, 0.6592, 0.4555]], "relaxed_in": "r²SCAN+rVV10", "starting_structure": "a measured one from the Crystallography Open Database"}, "ground_state": {"method": "r²SCAN+rVV10", "program": "dft", "energy_above_hull_meV_per_atom": 561, "magnetic_order": "none"}, "notes_on_the_results": {"notes": ["The remaining notes are on the crystal's structure and ground state.", "Its volume ends 8% smaller than in the measured structure from which it began. The calculation leaves out thermal and zero-point expansion.", "In our tests on crystals of molecules, so narrow a gap in r²SCAN+rVV10 was typically 25 to 40% narrower than HSE06's, which may itself be too narrow."]}, "run_times": {"this_property": ["r²SCAN+rVV10 single point with band energies, 5 runs (60 atoms, 20 k-points): from 24 s (bands at 32 k-points) to 96 s (bands at 320 k-points) on 16 vCPUs (AMD EPYC), summing to 5.2 min.", "BoltzTraP2, band interpolation and Boltzmann transport (60 atoms, 8 bands, 478 irreducible k-points): 4 s on 4 vCPUs (AMD EPYC).", "Together these used 84 vCPU-minutes."]}}